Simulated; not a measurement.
{"step": "Al(CH3)Cl* → AlCl* + CH3*", "face": "Co(0001)", "about": "Part of a network of reactions for the thermal atomic layer deposition of Co on itself. The slab was cut from the crystal at rev-vdW-DF2's lattice (a = 2.478, c = 4.003 Å), and is 6.0 Å thick, with its lowest 50% of atoms held. It's a magnet in rev-vdW-DF2, with up to 1.7 μB on an atom, and the learned potentials that proposed its structures take no spin. In rev-vdW-DF2's tests of this slab with Cl, CO and an adatom, a finer k-mesh than the energies' moved an energy of adsorption by up to 0.02 eV (1.2%), a wider cell (where the site was the same) by 0.01 eV (0.7%), and more held layers by 0.02 eV (0.9%), where the percentages are of those energies' mean size. r²SCAN+rVV10 makes the clean slab a stronger magnet than rev-vdW-DF2 does (1.80 μB an atom against 1.67), and can stand apart on it: counted from CH₄ and H₂, it puts a C atom 0.67 eV higher, against at most 0.13 on the pure metals without spin.", "method": "Plane-wave PAW DFT in our DFT code. rev-vdW-DF2 made the structures and vibrations, from starts that learned potentials proposed, and r²SCAN+rVV10, optB88-vdW and RPBE are single points on those structures. optB88-vdW is close kin to rev-vdW-DF2, so their agreement shows little, and RPBE has no dispersion, so it binds large fragments too weakly. A star marks what is adsorbed. Each fragment is alone in its cell on a clean face, where a film that grows is crowded and rough. Energies are electronic, with no zero-point energy unless they say so. The slab is Co64, with its lowest 32 atoms held, in a cell of 0.85 nm² by 22.5 Å, with a dipole correction. Its k-mesh is 2×2 shifted for structures and 3×3 shifted for energies, which are extrapolated from a Gaussian smearing of 0.2 eV. Each energy had a search for lower electronic states. rev-vdW-DF2's also tested for a magnet, and the other methods have spin only where it found one. Wavenumbers are with the slab held still, so by the reduced mass the stretch of a bond to one of its atoms is too low, by up to about half where that atom is much the lighter. Reactants and products are each at their lowest found, and apart, from runs that aren't among those timed here. Atoms count as bonded within 1.22 times the sum of their covalent radii plus 0.1 Å, and hollows of different stacking aren't told apart.", "search": "The learned potential PET-MAD began 18 scans and 40 guesses with the bonds half made, and refined the lowest, which it also tried at 24 other places. Another learned potential climbed from 32 copies of the lowest tops. DFT tried 3 of the lowest paths, and a lower one may exist. Moves between sites and conformers are taken to be faster than the step. One calculator jumped between all these structures, which is the likely cause of any warning on its trajectory's energy.", "known_errors": ["Against 15 barriers of small molecules on Ru, Rh, Ir and NiAl, derived from measurements (three are those of functionals that match molecular beams, one of them RPBE), the mean absolute error was 0.41 eV (46% of the mean size) in rev-vdW-DF2, 0.50 (55%) in r²SCAN+rVV10, 0.35 (39%) in optB88-vdW and 0.16 (18%) in RPBE. On average rev-vdW-DF2 put the 7 from the gas 0.56 eV (77%) too low, the 5 splittings on the surface 0.29 eV (31%) too low and the 3 recombinations 0.28 eV (22%) too high. In rev-vdW-DF2, 29 differences between them of over 0.2 eV (0.87 on average) were 58% off, and 86% had the right sign. So rev-vdW-DF2 missed our pass mark (0.2 eV and 25%, with differences under 50% off and 85% right in sign). RPBE met it. Trends between faces are barely tested. No measured case had a halogen, a precursor or a large ligand, or was on Mo or a silicide.", "In all 26 whole reactions that were checked against tabulated enthalpies (of metal halides, carbonyls and RuO₄), all four methods put the way from the gaseous precursor to the film too far uphill, by a mean 1.6 to 1.9 eV a molecule (47% to 57% of the mean size). Their spread doesn't show this error, and how it's shared among the steps is unknown.", "A random 162 steps were searched again on PET-MAD alone, about three times as hard and from another seed. In rev-vdW-DF2 its top was over 0.1 eV lower (about 14% of a typical barrier) in 24, and that much higher in 11. Only 10 of the lower ones were converged saddles that lead to the products, and those were at most 0.5 eV lower.", "As a test of the program alone, VASP made r²SCAN+rVV10 single points on the same structures for 1099 steps of smaller fragments without spin. Its barriers differed from our DFT code's by a mean 0.004 eV (0.6% of their mean size), and by at most 0.03."], "outcome": "The top is a saddle that was converged on DFT's forces, with a negative curvature along its mode. DFT relaxations from its two sides gave the structures before and after it. Those could stop at 0.05 eV/Å, so either may be a shelf and no true minimum.", "top_above_the_reactants_eV": {"rev-vdW-DF2": 0.38, "r²SCAN+rVV10": 0.34, "optB88-vdW": 0.42, "RPBE": 0.45, "range": "0.11 eV, 28% of their mean size (0.08 eV without RPBE)"}, "reaction_energy_eV": {"rev-vdW-DF2": -0.18, "r²SCAN+rVV10": -0.25, "optB88-vdW": -0.07, "RPBE": -0.03, "range": "0.22 eV, 166% of their mean size (0.18 eV without RPBE)", "signs": "too near zero to tell"}, "rates": {"about": "By transition-state theory, at kT/h over the highest in free energy of the top and the two sides, with no tunnelling, diffusion or count of equivalent paths. Where two fragments meet, a constant is per site, and is to be multiplied by both coverages. The adsorbate's atoms vibrate harmonically on a rigid slab, with imaginary modes and those under 50 cm⁻¹ raised to that, which understates the entropy of what is loosely bound.", "°C": [200, 300, 400], "forward": {"rev-vdW-DF2_zero_point_change_to_the_top_eV": -0.03, "rev-vdW-DF2_prefactor_over_the_top_at_300_°C_per_s": "8.9e+11", "log10_rate_constant_per_s": {"rev-vdW-DF2": [8.2, 8.9, 9.3], "r²SCAN+rVV10": [8.6, 9.2, 9.6], "optB88-vdW": [7.8, 8.5, 9.0], "RPBE": [7.4, 8.2, 8.8], "range": [1.2, 1.0, 0.8], "range_without_RPBE": [0.8, 0.7, 0.6]}}, "backward": {"rev-vdW-DF2_zero_point_change_to_the_top_eV": 0.01, "rev-vdW-DF2_prefactor_over_the_top_at_300_°C_per_s": "7.1e+12", "log10_rate_constant_per_s": {"rev-vdW-DF2": [6.7, 7.8, 8.6], "r²SCAN+rVV10": [6.5, 7.6, 8.4], "optB88-vdW": [7.5, 8.4, 9.1], "RPBE": [7.6, 8.5, 9.2], "range": [1.1, 0.9, 0.8], "range_without_RPBE": [1.0, 0.8, 0.7]}}}, "in_rev-vdW-DF2": {"apart": {"Al(CH3)Cl*": "Al to 3 Co; Cl to 1 Co", "AlCl*": "Al to 3 Co", "CH3*": "C to 3 Co"}, "along_the_path": {"before": {"eV_against_the_top_on_the_structures_mesh": -0.38, "parting_Al1–C2_Å": 1.95, "bonded": "Al to 3 Co; Cl to 1 Co"}, "top": {"eV_against_the_top_on_the_structures_mesh": 0.0, "parting_Al1–C2_Å": 2.21, "bonded": "Al to 3 Co; C to 1 Co"}, "after": {"eV_against_the_top_on_the_structures_mesh": -0.53, "parting_Al1–C2_Å": 4.44, "bonded": "Al to 3 Co; C to 3 Co"}}, "at_the_top": {"bonds_to_the_slab_Å": {"Al1–Co(s)": [2.37, 2.4, 2.43], "C2–Co(s)": [2.17]}, "own_bonds_Å": {"Al1–C2": 2.21, "C2–H3": 1.11, "C2–H4": 1.11, "C2–H5": 1.1, "Al1–Cl6": 2.11}, "bader_charge_e": 0.59, "bader_charges_e": {"Al1": 1.89, "C2": -0.56, "H3": 0.01, "H4": 0.02, "H5": 0.03, "Cl6": -0.8}, "work_function_eV": {"clean": 5.21, "with_it": 5.23}, "d_band_centre_of_the_bonded_atoms_when_clean_eV": -1.39, "moment_of_the_cell_μB": {"clean": 106.89, "with_it": 105.7}, "largest_move_of_a_slab_atom_Å": 0.16, "wavenumbers_cm-1": "53i 40 61 99 111 146 166 240 371 540 573 654 1218 1354 1370 2787 2843 2983", "structure_Å": "Al1 0.00 0.00 1.93; C2 -1.80 1.26 2.22; H3 -2.31 2.24 2.05; H4 -1.09 1.56 3.02; H5 -2.54 0.59 2.68; Cl6 0.54 -0.54 3.90; Co(s) -0.09 -1.45 -0.03; Co(s) -1.37 0.75 0.16; Co(s) 1.18 0.73 -0.03"}}, "run_times": ["a search for a fragment's poses with the learned potential PET-MAD (70 atoms): 578 s on 16 vCPUs (AMD EPYC).", "a search for a step's saddles with the learned potential PET-MAD (70 atoms): 737 s on 16 vCPUs (AMD EPYC).", "rev-vdW-DF2 search for a saddle and its ends in our DFT code, with the learned potential PET-MAD choosing the steps, 3 runs (70 atoms): 2,048 to 3,215 s each on 16 vCPUs (AMD EPYC, Intel Xeon).", "rev-vdW-DF2 relaxation of a slab in our DFT code (64 atoms): 82 s on 16 vCPUs (Intel Xeon).", "rev-vdW-DF2 single point on a slab in our DFT code, with a search for lower electronic states, 3 runs (64 to 70 atoms): 138 to 294 s each on 16 vCPUs (AMD EPYC, Intel Xeon).", "r²SCAN+rVV10 single point on a slab in our DFT code, with a search for lower electronic states, 2 runs (64 to 70 atoms): 241 to 935 s each on 16 vCPUs (AMD EPYC, Intel Xeon).", "optB88-vdW single point on a slab in our DFT code, with a search for lower electronic states, 2 runs (64 to 70 atoms): 277 to 495 s each on 16 vCPUs (Intel Xeon).", "RPBE single point on a slab in our DFT code, with a search for lower electronic states, 2 runs (64 to 70 atoms): 124 to 139 s each on 16 vCPUs (AMD EPYC).", "searches for saddles and their ends with a learned potential, and not DFT (70 atoms): 31 s on one shared H100.", "rev-vdW-DF2 relaxation of a held top in our DFT code, with the learned potential PET-MAD choosing the steps (70 atoms): 206 s on 16 vCPUs (Intel Xeon).", "rev-vdW-DF2 force constants of an adsorbate by finite differences in our DFT code (70 atoms): 1,027 s on 16 vCPUs (Intel Xeon)."]}